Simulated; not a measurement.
{"formula": "Sr2GdIrO6", "space_group": "P2_1/c", "property": "orbital make-up of the electronic states", "method": {"name": "r²SCAN, with Löwdin's projections of the states", "program": "our DFT code", "known_error": "In our tests on 61 crystals, our DFT code and VASP agreed within 0.05 eV on a centre and 1 point on a share nine times in ten, but another choice of orbitals often changes a share by 10 to 60% of itself, and typically moves a centre by 0.1 eV, or by 0.3 for an early metal's d and 0.7 for a metal's p."}, "notes": ["Our DFT code projects the states on free atoms' orbitals, made orthogonal by Löwdin's method, and our own script averages over energy, so counts and shares are approximate.", "A shell's centre is the mean energy of the middle 80% of its filled states, over all its element's atoms, and its marks are the means around their 10% and 90% points. Its count includes its share of the bonds, so a formally empty shell has one too.", "What a shell has below the lowest energy that is counted, as in the 2s bands of N, O and F, is left out, so its count can be short.", "r²SCAN puts Gd's filled 4f states about 3 eV too high, and its empty ones too low.", "Energies are from the Fermi level, and states are counted down to −12 eV. A shell may have gaps between its marks, so its centre is a mean and needn't be a level. Weight in a distant band can pull a mark far out, and the centre too.", "Densities of states are of both spins, and are converged to about 5%, except beside narrow peaks and in dips. Those at the Fermi level are averaged over about 0.1 eV, so beside a steep edge they take in its tail.", "The rest of the states lies in shells that aren't named, such as most elements' outer s, or in no orbital, as between the atoms. Most metals' empty p shells aren't projected on, so their neighbours' counts and shares take in part of that weight.", "The empty d shell of Sr is projected on for the shares, and not for the counts.", "The d shells of Sr and Gd are wide enough to take in part of the neighbours' states, so their weight in the filled states and at the Fermi level can be too high.", "These states are calculated without spin–orbit coupling, which would split Gd 4f and Ir 5d.", "The remaining notes are on the crystal's structure and ground state.", "Without a U, r²SCAN can turn an insulating oxide or halide with moments into a metal.", "The magnetic orders were compared without spin–orbit coupling, which is strong on Ir, and can change which is lowest.", "r²SCAN can give a metal moments that are too large, or that the real one lacks, and can choose the wrong order."], "caution": "The crystal's structure or ground state is in some doubt; see the notes after the results.", "values": {"filled_shells": {"Gd 5d": {"electrons_per_atom": 1.4, "centre_eV": -4.04, "lower_mark_eV": -6.6, "upper_mark_eV": -1.6}, "Gd 4f": {"electrons_per_atom": 7.1, "centre_eV": -3.4, "lower_mark_eV": -3.9, "upper_mark_eV": -2.6}, "Ir 5d": {"electrons_per_atom": 6.3, "centre_eV": -4.67, "lower_mark_eV": -6.7, "upper_mark_eV": -0.5}, "O 2p": {"electrons_per_atom": 5.0, "centre_eV": -3.65, "lower_mark_eV": -6.3, "upper_mark_eV": -1.8}}, "states_at_the_fermi_level_per_eV_per_atom": 0.31, "mean_states_per_eV_per_atom_in_ranges_from_the_fermi_level": {"−1.5 to 0 eV": 0.26, "−0.3 to 0 eV": 0.24, "0 to 0.3 eV": 0.39, "0 to 1.5 eV": 0.13}, "shares_at_the_fermi_level_percent": {"Ir 5d": 55, "O 2p": 35, "Gd 5d": 3, "Sr 4d": 3, "Gd 4f": 1, "the rest": 3}, "states_at_the_fermi_level_per_eV_per_atom_of_its_element": {"Sr 4d": 0.045, "Gd 5d": 0.1, "Gd 4f": 0.025, "Ir 5d": 1.71, "O 2p": 0.18}}, "structure": {"cell": {"a": 5.803, "b": 5.85, "c": 10.025, "beta": 124.82}, "sites": [["Sr", "4e", 0.2601, 0.0374, 0.7515], ["Gd", "2a", 0, 0, 0], ["Ir", "2d", 0.5, 0, 0.5], ["O", "4e", 0.193, 0.0176, 0.2677], ["O", "4e", 0.2686, 0.6962, 0.0381], ["O", "4e", 0.3471, 0.2284, 0.0407]], "relaxed_in": "r²SCAN", "starting_structure": "a guess, made by putting other elements into another crystal's structure, and relaxing or resizing it with learned potentials"}, "ground_state": {"method": "r²SCAN", "program": "our DFT code", "energy_above_hull_meV_per_atom": 0, "magnetic_order": "ferrimagnetic"}, "notes_on_the_results": {"notes": ["Within 1.5 eV of the Fermi level the density of states, per eV and atom and averaged over about 0.1 eV, is highest (0.58) at +0.30 eV. It stays above half of that from −0.08 to +0.42 eV. Within 1.5 eV of the Fermi level it is lowest (0.000) at the upper end of that range.", "The remaining notes are on the crystal's structure and ground state.", "Spin–orbit coupling takes the ground state's density of states at the Fermi level from 0.31 to 0.23 per eV per atom.", "By the formula's charges, its Ir has four 5d electrons, and in an octahedron spin–orbit coupling usually leaves such an ion with no moment (J = 0). So the real crystal may well have no moments on Ir, and no order of them. In our tests K₂OsBr₆ and Ba₂YIrO₆ kept their moments even with the coupling, though both are really non-magnetic (Warzanowski et al., doi:10.1103/PhysRevB.108.125120, 2023; and Hammerath et al., arXiv:1707.06027, 2017)."]}, "run_times": {"this_property": ["Our DFT code, r²SCAN single point with density of states, 2 runs (20 atoms, 180 k-points, 1,056-point k-mesh for the density of states, spin-polarised): 4.5 to 7.4 min each on 16 vCPUs (Intel Xeon).", "Of these, the runs added for the analysis of the shells (methods run: r²SCAN) used 73 vCPU-minutes.", "Of these, the runs added for the analysis of the Fermi level (methods run: r²SCAN) used 2.0 vCPU-hours.", "A calculation may also rest on runs that weren't added for it."]}}